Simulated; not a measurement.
{"material": "amorphous SiO₂/largely crystalline HfO₂ with an oxide layer of 75% Sc and 25% Mg", "family": "dipole layers between amorphous silica and largely crystalline hafnia", "design": {"dopant": "Mg", "codopant": "Sc", "share": 75}, "added_cations_1e14_per_cm2": {"Mg": 1.81, "Sc": 5.44}, "method": "Learned potentials made this structure. NEP89 quenched the two films, and PET-MAD relaxed them, and then, with every mass set to 25 u, melted the middle of the stack at 5000 K, held it at 3200 K for 4.5 ps, cooled it to 1400 K in 9 ps and then to 100 K, and relaxed it. r²SCAN at 500 eV (PAW, Γ point, dipole correction) then relaxed it for up to 12 steps, towards 0.12 eV/Å. Atoms tagged 0 stayed where the potentials put them, and those tagged 2 moved as one body. The undoped stacks' and crystalline oxides' values were calculated beforehand in the DFT code, with the same PAW files. A threshold shift is the vacuum step of a blank, which is the same stack with a layer of HfO₂, less this stack's.", "check_against_measurements": "This method missed its check: for six elements, differences between mean shifts were 0.32 V off, where 0.25 was allowed and predicting no change gives 0.44. That supports a large change's direction, and not its size. The other quantities are unchecked. Measured with Sc alone, in other stacks: −0.05 V for a whole film of its oxide, with fixed charge taken out (Adachi et al., ECS Transactions 11(4), 157, 2007).", "limits": "There is no silicon channel, gate metal or fixed charge, and the layer was put at the interface by hand. The potentials have no explicit long-range electrostatics. PET-MAD's energies favour large dipoles more than r²SCAN's do, so it probably exaggerates differences between layers. The slab's free faces can set its gap. The melt's height is fixed by an assumed volume for each oxide, which the added thickness mostly repeats.", "note": "This is one small glass. Its step scatters from glass to glass by 0.6 to 1.2 V, depending on the layer, so only the mean of many is a prediction. A state's shares are as the DFT code divides it among the atoms, and another division would give other shares.", "zero_of_the_shifts": "The blank only adds HfO₂ to HfO₂, which should shift nothing, yet its vacuum step lies 0.26 ± 0.05 V from that of the stack with no layer, for an unknown cause. So the zero of these shifts is unsure by about that much, and those from the blank were mostly more negative than the measured ones. This layer's mean shift is negative from the blank and positive from the stack with no layer, so the calculation doesn't show which way it moves a threshold.", "threshold_shift_of_all_cells_V": {"mean": -0.183, "standard_error": 0.07, "cells": 128, "mean_from_the_stack_with_no_layer": 0.082}, "r2SCAN": {"vacuum_step_hafnia_less_silica_eV": -1.347, "slab_gap_eV": 3.884, "highest_filled_state_shares": {"Si": 0.02, "O": 0.95, "Hf": 0.02, "Mg": 0.0, "Sc": 0.02}, "lowest_empty_state_shares": {"Si": 0.0, "O": 0.39, "Hf": 0.6, "Mg": 0.0, "Sc": 0.0}, "threshold_shift_V": 0.726, "largest_force_left_eV_per_angstrom": 0.097, "dopants": {"Mg": {"effective_coordination_number": 4.85, "oxygen_bond_angstrom": 2.099, "share_of_its_oxygens_on_Si": 0.6, "share_of_its_oxygens_on_Hf": 0.7}, "Sc": {"effective_coordination_number": 4.87, "oxygen_bond_angstrom": 2.09, "share_of_its_oxygens_on_Si": 0.35, "share_of_its_oxygens_on_Hf": 0.65}}, "Si_O_Si_bridges": 42, "oxygens_on_one_Si": 12, "O_O_bonds": 0}, "structure_from_the_learned_potentials": {"cell_angstrom": [10.5, 10.5, 29.0], "elements": "Si O O Si Si O O O O Si O O O Si O Si O Si O O O O Si O Si Si Si Si O O Si O O O Si Si Si Si O O O O Si O O O Si O O O O O O O O Si O O O O O O O O O Si O Si O Si O Si O O O Hf O O Hf O Hf Hf Hf O O Hf Hf O Hf O O O Hf O Hf O O O O O Hf Hf O O Hf O Hf O O O O O O Hf Hf O O Hf O O O O O Hf O Hf O O O Hf O Hf O O O Hf Hf O O Hf O O O O O Mg O O Sc Sc Sc O Sc Mg O Sc O O O Sc O O O", "tags": "0111101011101010110111000111001100110100100001010011111111011110001000012122112121212112222112111121222122111121111221221211222222122112121121211111111111111111111", "positions_angstrom": [[6.169, 8.598, 8.625], [0.726, 9.523, 11.182], [9.602, 3.196, 9.835], [10.065, 0.032, 11.723], [5.965, 4.057, 11.904], [3.147, 6.063, 6.866], [9.837, 7.389, 13.416], [7.966, 6.501, 6.123], [4.667, 8.0, 9.561], [9.214, 8.813, 14.04], [0.345, 1.004, 12.882], [3.481, 0.656, 8.286], [6.077, 3.496, 13.425], [1.668, 5.991, 7.556], [9.001, 9.792, 12.715], [1.436, 3.488, 6.257], [5.482, 9.33, 12.319], [2.19, 8.998, 11.558], [7.749, 8.847, 8.817], [1.808, 5.891, 13.59], [5.342, 0.774, 10.281], [2.148, 8.642, 13.154], [9.06, 3.06, 6.603], [9.16, 4.525, 7.247], [2.323, 1.757, 8.474], [8.931, 3.845, 11.182], [3.485, 3.981, 10.498], [9.032, 6.729, 12.165], [2.502, 4.258, 5.244], [5.231, 5.897, 5.466], [8.355, 7.526, 9.549], [7.339, 4.053, 11.042], [0.892, 1.212, 8.995], [1.892, 6.64, 9.036], [3.374, 6.95, 9.722], [10.161, 2.379, 13.563], [6.396, 6.218, 6.61], [2.528, 7.274, 13.998], [6.425, 4.864, 7.547], [9.197, 1.808, 7.636], [7.774, 8.607, 14.779], [5.918, 7.503, 7.466], [6.14, 3.351, 6.97], [2.119, 2.193, 6.921], [5.834, 2.175, 8.04], [2.854, 2.95, 9.426], [3.899, 4.96, 5.894], [3.888, 5.425, 9.845], [10.445, 3.09, 5.662], [4.702, 3.563, 6.221], [4.09, 6.966, 14.233], [2.757, 7.56, 11.1], [9.572, 5.268, 11.661], [0.894, 3.409, 13.77], [4.895, 3.352, 10.917], [4.725, 0.146, 11.633], [3.2, 10.188, 11.248], [9.387, 0.705, 10.381], [7.493, 2.953, 6.088], [2.443, 4.142, 11.732], [5.269, 5.518, 12.219], [9.262, 7.699, 10.859], [3.472, 3.815, 14.194], [9.209, 6.753, 8.454], [0.376, 6.528, 6.636], [5.028, 0.92, 8.704], [6.906, 6.936, 9.973], [9.854, 1.72, 9.119], [5.696, 10.062, 8.204], [9.309, 6.097, 7.006], [1.32, 4.409, 7.617], [2.174, 4.297, 13.334], [7.347, 10.149, 21.938], [8.824, 1.022, 19.847], [2.093, 2.414, 23.704], [5.597, 3.785, 22.228], [6.502, 0.883, 14.75], [2.188, 8.026, 15.436], [3.849, 6.369, 23.331], [2.063, 8.78, 20.125], [2.097, 3.784, 22.231], [4.762, 2.037, 14.435], [9.096, 9.035, 22.231], [5.725, 2.983, 16.037], [5.6, 5.223, 23.755], [7.292, 2.3, 19.573], [0.353, 7.493, 19.712], [7.346, 7.623, 21.747], [0.349, 6.37, 23.331], [0.344, 7.622, 21.747], [9.097, 7.665, 23.704], [5.594, 8.238, 20.013], [1.989, 10.063, 18.211], [5.599, 10.474, 23.754], [2.23, 4.742, 18.244], [5.69, 1.207, 19.261], [7.796, 8.54, 17.949], [9.288, 6.287, 19.573], [2.094, 7.664, 23.706], [10.373, 9.244, 15.081], [2.096, 9.034, 22.232], [7.349, 6.37, 23.33], [3.842, 7.622, 21.748], [5.698, 3.669, 20.076], [0.347, 1.121, 23.329], [0.347, 10.148, 21.941], [0.21, 2.444, 19.611], [7.036, 5.977, 18.279], [2.786, 0.84, 19.408], [2.051, 3.424, 20.079], [0.343, 2.372, 21.745], [5.592, 5.78, 16.024], [3.795, 3.473, 17.994], [7.46, 7.45, 19.579], [7.583, 2.06, 15.973], [9.097, 10.473, 23.754], [3.84, 2.372, 21.745], [3.968, 7.133, 16.469], [0.349, 4.899, 21.941], [2.098, 10.472, 23.755], [0.315, 0.777, 18.454], [5.594, 2.415, 23.7], [1.939, 6.236, 19.598], [3.732, 7.525, 19.625], [2.1, 5.222, 23.756], [3.847, 1.121, 23.329], [9.094, 2.415, 23.7], [3.847, 4.898, 21.941], [5.595, 7.664, 23.703], [9.097, 3.786, 22.229], [0.314, 8.633, 18.003], [7.348, 1.121, 23.327], [3.846, 10.148, 21.941], [9.074, 3.584, 20.066], [5.504, 8.404, 16.131], [5.596, 9.036, 22.23], [4.064, 2.285, 19.623], [7.342, 2.374, 21.744], [7.602, 3.383, 17.754], [9.124, 10.114, 18.436], [9.098, 5.224, 23.754], [9.12, 8.81, 20.126], [7.348, 4.901, 21.939], [3.937, 0.142, 14.704], [9.302, 2.212, 14.914], [0.389, 7.402, 16.269], [2.012, 0.377, 16.473], [4.654, 1.395, 12.596], [5.653, 4.474, 17.582], [8.984, 4.967, 18.083], [5.908, 7.302, 11.64], [7.971, 0.726, 17.29], [1.877, 10.095, 14.805], [5.075, 5.148, 14.208], [0.361, 3.879, 18.113], [7.325, 7.288, 16.404], [3.385, 8.52, 17.909], [9.193, 6.335, 16.591], [7.499, 6.789, 12.625], [5.749, 9.554, 14.538], [2.076, 5.934, 16.696], [9.145, 2.828, 12.405], [4.225, 6.058, 18.299]]}, "structure_after_r2SCAN": {"cell_angstrom": [10.5, 10.5, 29.0], "elements": "Si O O Si Si O O O O Si O O O Si O Si O Si O O O O Si O Si Si Si Si O O Si O O O Si Si Si Si O O O O Si O O O Si O O O O O O O O Si O O O O O O O O O Si O Si O Si O Si O O O Hf O O Hf O Hf Hf Hf O O Hf Hf O Hf O O O Hf O Hf O O O O O Hf Hf O O Hf O Hf O O O O O O Hf Hf O O Hf O O O O O Hf O Hf O O O Hf O Hf O O O Hf Hf O O Hf O O O O O Mg O O Sc Sc Sc O Sc Mg O Sc O O O Sc O O O", "tags": "0111101011101010110111000111001100110100100001010011111111011110001000012122112121212112222112111121222122111121111221221211222222122112121121211111111111111111111", "positions_angstrom": [[6.169, 8.598, 8.625], [0.82, 9.598, 11.247], [9.63, 3.207, 9.818], [10.146, 0.107, 11.758], [6.029, 4.079, 11.906], [3.147, 6.063, 6.866], [9.953, 7.433, 13.364], [7.966, 6.501, 6.123], [4.68, 8.004, 9.544], [9.382, 8.838, 14.056], [0.425, 1.116, 12.874], [3.481, 0.656, 8.286], [6.214, 3.553, 13.437], [1.668, 5.991, 7.556], [9.118, 9.859, 12.776], [1.436, 3.488, 6.257], [5.602, 9.346, 12.336], [2.28, 9.063, 11.613], [7.749, 8.847, 8.817], [2.004, 5.951, 13.674], [5.372, 0.787, 10.275], [2.306, 8.675, 13.202], [9.06, 3.06, 6.603], [9.16, 4.525, 7.247], [2.323, 1.757, 8.474], [8.992, 3.906, 11.156], [3.516, 3.986, 10.512], [9.106, 6.796, 12.132], [2.502, 4.258, 5.244], [5.231, 5.897, 5.466], [8.367, 7.539, 9.551], [7.392, 4.061, 11.03], [0.892, 1.212, 8.995], [1.892, 6.64, 9.036], [3.379, 6.966, 9.727], [10.277, 2.493, 13.571], [6.396, 6.218, 6.61], [2.726, 7.338, 14.063], [6.425, 4.864, 7.547], [9.197, 1.808, 7.636], [7.955, 8.652, 14.824], [5.918, 7.503, 7.466], [6.14, 3.351, 6.97], [2.119, 2.193, 6.921], [5.834, 2.175, 8.04], [2.87, 2.946, 9.445], [3.899, 4.96, 5.894], [3.891, 5.44, 9.864], [10.445, 3.09, 5.662], [4.702, 3.563, 6.221], [4.294, 7.044, 14.285], [2.776, 7.629, 11.083], [9.624, 5.354, 11.557], [1.025, 3.492, 13.834], [4.93, 3.372, 10.949], [4.857, 0.175, 11.675], [3.295, 10.27, 11.378], [9.421, 0.728, 10.416], [7.493, 2.953, 6.088], [2.516, 4.169, 11.778], [5.339, 5.538, 12.239], [9.284, 7.796, 10.841], [3.629, 3.851, 14.224], [9.209, 6.753, 8.454], [0.376, 6.528, 6.636], [5.028, 0.92, 8.704], [6.94, 6.926, 10.002], [9.854, 1.72, 9.119], [5.696, 10.062, 8.204], [9.309, 6.097, 7.006], [1.32, 4.409, 7.617], [2.321, 4.351, 13.385], [7.586, 10.329, 22.047], [9.06, 1.228, 19.931], [2.333, 2.594, 23.812], [5.837, 3.965, 22.337], [6.674, 0.961, 14.888], [2.415, 8.118, 15.497], [4.088, 6.549, 23.44], [2.3, 8.971, 20.219], [2.336, 3.964, 22.339], [4.962, 2.117, 14.487], [9.336, 9.215, 22.34], [5.926, 3.145, 16.066], [5.839, 5.404, 23.863], [7.533, 2.518, 19.689], [0.595, 7.678, 19.821], [7.585, 7.803, 21.856], [0.588, 6.55, 23.44], [0.584, 7.802, 21.855], [9.336, 7.845, 23.813], [5.832, 8.404, 20.109], [2.234, 10.212, 18.278], [5.838, 10.654, 23.862], [2.466, 4.903, 18.37], [5.96, 1.41, 19.353], [8.046, 8.711, 18.042], [9.534, 6.483, 19.633], [2.333, 7.844, 23.815], [10.569, 9.245, 15.075], [2.336, 9.214, 22.341], [7.588, 6.55, 23.439], [4.081, 7.802, 21.856], [5.941, 3.865, 20.189], [0.586, 1.301, 23.437], [0.586, 10.328, 22.049], [0.425, 2.628, 19.722], [7.258, 6.162, 18.367], [3.15, 0.972, 19.399], [2.294, 3.576, 20.183], [0.582, 2.552, 21.853], [5.799, 5.912, 16.095], [4.043, 3.647, 18.101], [7.705, 7.635, 19.665], [7.77, 2.19, 16.046], [9.336, 10.653, 23.863], [4.08, 2.552, 21.854], [4.176, 7.259, 16.549], [0.588, 5.079, 22.05], [2.337, 10.653, 23.864], [0.598, 0.924, 18.647], [5.834, 2.595, 23.808], [2.174, 6.416, 19.707], [3.968, 7.709, 19.709], [2.339, 5.402, 23.865], [4.087, 1.301, 23.438], [9.334, 2.595, 23.809], [4.087, 5.078, 22.05], [5.834, 7.845, 23.811], [9.337, 3.966, 22.337], [0.543, 8.786, 18.089], [7.587, 1.302, 23.436], [4.086, 10.328, 22.05], [9.299, 3.788, 20.178], [5.699, 8.537, 16.196], [5.836, 9.216, 22.339], [4.318, 2.461, 19.729], [7.582, 2.554, 21.853], [7.808, 3.549, 17.836], [9.377, 10.293, 18.546], [9.338, 5.404, 23.863], [9.36, 9.0, 20.236], [7.587, 5.081, 22.047], [4.093, 0.232, 14.744], [9.428, 2.34, 14.93], [0.597, 7.526, 16.36], [2.123, 0.467, 16.515], [4.96, 1.406, 12.663], [5.88, 4.626, 17.656], [9.204, 5.138, 18.165], [5.983, 7.32, 11.685], [8.285, 0.885, 17.343], [2.06, 10.157, 14.856], [5.276, 5.211, 14.271], [0.586, 4.05, 18.235], [7.526, 7.436, 16.502], [3.605, 8.659, 17.977], [9.4, 6.469, 16.665], [7.588, 6.824, 12.651], [5.921, 9.64, 14.574], [2.275, 6.076, 16.818], [9.262, 2.966, 12.426], [4.459, 6.226, 18.395]]}, "run_times": ["melt and quench of 2 cells with the learned potential PET-MAD, 64 runs (163 atoms): 2,967 to 6,470 s each on 4 vCPUs (AMD EPYC, Intel Xeon).", "r²SCAN relaxation, 128 runs (163 atoms): 99 to 826 s each on 16 vCPUs (AMD EPYC, Intel Xeon).", "HSE06 single point, 4 runs (163 atoms): 669 to 952 s each on 16 vCPUs (Intel Xeon)."]}